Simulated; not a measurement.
{"formula": "AgCoSe2", "space_group": "R3m", "property": "refractive index and optical absorption", "method": {"name": "r²SCAN by independent particles, moved to HSE06's gap, without excitons, local fields, phonons or spin–orbit coupling", "program": "dft"}, "notes": ["The onsets share the error of HSE06's gap. In our tests on eight compounds of Cr, Fe, Co or Ni without moments, HSE06's gap was always wider than the measured one, by 0.5 to 2.3 eV, about as much as it lay above plain r²SCAN's.", "Coordinates of k are in the reciprocal axes of the conventional cell.", "The remaining notes are on the crystal's structure and ground state.", "r²SCAN puts Cu's and Ag's filled d levels too high, so such a compound's gap is typically 0.6 to 1.1 eV too narrow, and can close."], "caution": "Some of these results are doubtful; see the notes after them.", "structure": {"cell": {"a": 3.56, "c": 20.753}, "sites": [["Ag", "3a", 0, 0, 0], ["Co", "3a", 0, 0, 0.1534], ["Se", "3a", 0, 0, 0.426], ["Se", "3a", 0, 0, 0.8777]], "relaxed_in": "r²SCAN", "starting_structure": "a calculated one from the Alexandria database"}, "values": {"refractive_index_at_long_wavelengths": 3.75, "electronic_permittivity": 14.1, "refractive_index_at_589_nm": 4.19, "refractive_index_at_589_nm_by_polarisation": {"across c": 4.6, "along c": 3.34}, "birefringence_at_long_wavelengths": 0.094, "birefringence_at_589_nm": 1.25, "abbe_number": null, "onset_of_direct_absorption_at_1_per_μm_eV": 1.6, "onset_above_band_gap_eV": 0.85, "onset_of_direct_absorption_at_10_per_μm_eV": 1.67, "direct_absorption_at_589_nm_per_μm": 36, "efficiency_of_an_ideal_solar_cell_0.5_μm_thick_by_direct_absorption_percent": 10.6}, "ground_state": {"method": "r²SCAN", "program": "dft", "energy_above_hull_meV_per_atom": 36, "magnetic_order": "none"}, "notes_on_the_results": {"notes": ["The shift to HSE06's gap, of 0.82 eV, is probably set by d or f levels. It would then be false for the other transitions, and this spectrum far from the real one.", "Every transition is moved up by 0.82 eV, which makes the least direct gap 1.60 eV, as in HSE06. The band gap in HSE06 is 0.75 eV, and without phonons nothing is absorbed between the two.", "The transition across r²SCAN's least direct gap, at a point near k = (0.27, 0, 0.7), is allowed: its Kane energy 2|p|²/m is 1.01 eV, as a mean over polarisations (0.48 across c and 2.1 along c).", "Up to 9 eV, the mean ε₂, smoothed by 0.1 eV, has peaks of 17 at 1.9 eV, 18 at 2.4 eV, 9.9 at 4.9 eV and 6.3 at 7.6 eV.", "Light of 589 nm lies above the direct gap, so the index there is the real part of a complex one, which we haven't tested and which can change fast with the wavelength. The mean index doesn't rise from 656 nm to 486, where it is 4.77 and 3.47, so it has no Abbe number.", "Sunlight (AM1.5G) offers 57.5 mA/cm² above the band gap of 0.75 eV, of which a film 500 nm thick on a mirror, with no reflection at its front, absorbs 25.4 by direct transitions. With only the radiative loss of a perfect absorber with that gap, a film's efficiency would be 10.6%. With so indirect a gap a real film also absorbs with a phonon's help, as silicon does, and could be far more efficient. That is as uncertain as the absorption near the edge.", "The shift exceeds the gap that it corrects, so the strength of the absorption near the edge is uncertain.", "Spin–orbit coupling, which is left out, narrows the least direct gap by 0.05 eV, and may move the onsets by as much.", "If this gap lies between the filled and the empty d levels of Co, HSE06 may overstate it, since in pyrite it sets such levels over 1 eV farther apart than GW does (Zhang and Jiang, 2021, Front. Chem. 9, 747972). The onsets would then be too high, and the index too low."], "on_the_method": {"known_error": "In our test on pyrite, in which so large a shift was set by d levels, this method put the edge of absorption over 1 eV too high."}}, "run_times": {"this_property": ["HSE06 single point with band energies (4 atoms, 256 k-points, bands at 3 k-points): 24 s on 16 vCPUs (Intel Xeon).", "HSE06 single point (4 atoms, 256 k-points): 19 s on 16 vCPUs (Intel Xeon).", "r²SCAN single point with independent-particle optics (4 atoms, 400 k-points, 55 bands, k·p interpolation between the k-points): 70 s on 4 vCPUs (Intel Xeon).", "r²SCAN single point with independent-particle optics (4 atoms, 400 k-points, 1 k-point for the optics, 12 empty bands): 31 s on 4 vCPUs (Intel Xeon).", "Together these used 18 vCPU-minutes."]}}